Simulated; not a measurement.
{"formula": "InAlP2", "space_group": "P-4m2", "property": "spin–orbit splittings at the band edges", "method": {"name": "r²SCAN with spin–orbit coupling", "program": "dft", "known_error": "In our tests on 11 semiconductors with no atom heavier than tellurium, r²SCAN's split-off energies were typically 5% under the measured ones (in Carrier and Wei, arXiv:cond-mat/0403409), while its gaps are usually too narrow, and its spin splittings have had only one test against measurement (Sakano et al., arXiv:1205.3005)."}, "notes": ["The bands, and so the gap, were made self-consistent with spin–orbit coupling, with no atom moved.", "The remaining notes are on the crystal's structure and ground state.", "The gap in r²SCAN is typically 20 to 30% too narrow, by our tests."], "caution": "The crystal's structure or ground state is in some doubt; see the notes after the results.", "structure": {"cell": {"a": 4.016, "c": 5.693}, "sites": [["In", "1a", 0, 0, 0], ["Al", "1c", 0.5, 0.5, 0.5], ["P", "2g", 0, 0.5, 0.2725]], "relaxed_in": "r²SCAN", "starting_structure": "a calculated one, made by putting other elements into a structure from the Materials Project or the Crystallography Open Database and relaxing it with the learned potential PET-OMat"}, "values": {"r²SCAN_gap_without_the_coupling_eV": 1.91, "r²SCAN_gap_with_the_coupling_eV": 1.86, "valence_top_at": "Γ", "conduction_bottom_at": "M", "valence_spin_splitting_meV": 0, "valence_spin_splitting_coefficient_α_eV_Å": "under 0.05", "conduction_split_off_energy_eV": 0.054, "conduction_spin_splitting_meV": 1, "conduction_spin_splitting_coefficient_α_eV_Å": 0.11}, "measured": ["Measured on Al0.5In0.5P (alloy, F-43m): smallest direct gap 2.69 eV (film, 5 K).", "Measured on Al0.5In0.5P (alloy, F-43m): smallest direct gap 2.61 eV (film, 6e+17 carriers per cm³, p-type cladding layer in laser structure, photoreflectance)."], "ground_state": {"method": "r²SCAN", "program": "dft", "energy_above_hull_meV_per_atom": 14, "magnetic_order": "none"}, "notes_on_the_results": {"notes": ["Without the coupling, the conduction edge at M has three levels within 63 meV. With it, the second pair of levels there lies 47 meV higher than the first, and the third 90 meV higher. That fits one threefold level which the crystal field has split, with a split-off energy of 54 meV, though the levels' orbitals weren't examined.", "Without the coupling, the valence edge isn't a threefold level that lies clear of the other bands, so it gets no split-off energy.", "Spins at the valence edge: the band's two branches lie within 1 meV of each other. Near Γ they have no splitting that is linear in k, or one with a coefficient under 0.05 eV Å.", "Spins at the conduction edge: the band's two branches lie 1.3 meV apart. The edge lies 0.006 Å⁻¹ from M, where time reversal makes them meet, and under 1 meV lower than the band there. Near M they part by 2αk, with a linear coefficient α of 0.11 eV Å across [0 0 1] and next to nothing along it. The two branches carry next to no spin.", "The remaining notes are on the crystal's structure and ground state.", "Another structure of this formula, one from Alexandria in space group I-42d, lies 14 meV per atom below the crystal."]}, "run_times": {"this_property": ["r²SCAN+SOC single point with band energies (4 atoms, 96 k-points, with a search for the band edges): 12 s on 16 vCPUs (Intel Xeon)."]}}